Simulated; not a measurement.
{"formula": "IrP3", "space_group": "Im-3", "property": "surface energy and band edges", "of": {"face": "(3 1 0)", "termination": "half a plane of Ir, with P at 0.69 Å beneath it as cut"}, "method": {"name": "r²SCAN on a slab, with HSE06 for the band edges that are marked so", "program": "dft", "known_error": "In our tests on ten faces, ionisation energies were on average 0.4 eV off in HSE06 and 0.8 in r²SCAN, and up to 1.1 and 1.7 too low (MgO), and seven faces' affinities 0.3 and 0.4 eV off on average, and up to 0.9 and 1.2; the surface energy is untested."}, "notes": ["The band edges given are the crystal's own.", "Broken P–P bonds may be left dangling, and a face that rebonds can have a far lower energy and other band edges.", "The surface stress is rough: in our test on one face of a metal, it went from 0.8 to 1.9 N/m with the mesh and the thickness.", "The cut leaves half of one plane on each side, and a face that ends in a whole plane can have very different values.", "The slab is bare and stoichiometric. A learned potential (PET-OMat) chose its cut and starting positions, from which r²SCAN relaxed it, with its middle held. A reconstruction may have been missed.", "The values leave out spin–orbit coupling."], "caution": "Some of these results are doubtful; see the notes after them.", "values": {"surface_energy_J_per_m2": 1.8, "ionisation_energy_eV": 4.04, "electron_affinity_eV": 3.74, "ionisation_energy_hse06_eV": 4.19, "electron_affinity_hse06_eV": 3.47, "work_function_eV": 4.66, "gap_at_face_eV": 0.0, "tensile_surface_stress_averaged_over_directions_N_per_m": -0.3, "outer_atoms_move_out_from_slab_middle_A": {"Ir": -0.3}}, "structure": {"cell": {"a": 8.043}, "sites": [["Ir", "8c", 0.25, 0.25, 0.25], ["P", "24g", 0, 0.1392, 0.3542]], "relaxed_in": "r²SCAN", "starting_structure": "a calculated one from the Materials Project", "slab": {"atoms": 96, "thickness_A": 15.3, "surface_cell": {"a": 8.04, "b": 13.34, "gamma": 107.5}}}, "ground_state": {"method": "r²SCAN", "program": "dft", "energy_above_hull_meV_per_atom": 0, "magnetic_order": "none"}, "notes_on_the_results": {"notes": ["The face has states of its own at the Fermi level. Moments or a larger reconstruction could open a gap and lower the energy.", "In the slab's middle the Fermi level lies 0.6 eV under the crystal's gap. In a thick crystal, charge would pass between the face and the inside and bend the bands, so the ionisation energy and the affinity may be too low by about as much.", "The band edges in HSE06 rest on its gap for the crystal, of 0.72 eV. In our tests on eight semiconductors of Ru or Ir, HSE06's gaps were 0.3 eV wider than measured on average, and r²SCAN's were the nearer in six.", "HSE06 was run on a mesh that is coarse for a slab with no gap, so its band edges are less sure.", "The cut breaks 9.8 Ir–P (2.35 Å) and 3.9 P–P (2.24 to 2.35 Å) bonds per nm², for the two new faces together.", "Another cut of this face gives 1.77 J/m², as the mean of its two sides.", "The remaining notes are on the crystal's structure and ground state.", "In r²SCAN, a gap as narrow as this crystal's is often half the real one, or less."]}, "run_times": {"this_property": ["The learned potential PET-OMat, first guess at the structure, which DFT may not use (16 atoms): 7 s on 4 vCPUs (Intel Xeon).", "The learned potential PET-OMat, screening and relaxations of candidate slabs, 3 runs (at most 128 atoms): from 1.8 min (1 face) to 6.2 min (8 faces) on 16 vCPUs (AMD EPYC), summing to 11 min.", "r²SCAN single point, 27 runs: from 11 s (48 atoms, 9 k-points, cell with vacuum) to 6.6 min (96 atoms, 40 k-points, cell with vacuum) on 16 vCPUs, summing to 53 min.", "r²SCAN single point, 4 runs: from 27 s (16 atoms, 150 k-points) to 39 s (16 atoms, 224 k-points) on 4 vCPUs (AMD EPYC), summing to 2.1 min.", "r²SCAN relaxation in a fixed cell, 15 runs (cell with vacuum): from 24 s (32 atoms, 16 k-points, 6 steps) to 3.8 min (96 atoms, 15 k-points, 6 steps) on 16 vCPUs (AMD EPYC), summing to 26 min.", "HSE06 single point with band energies (16 atoms, 4×4×4 k-mesh, bands at 2 k-points): 39 s on 16 vCPUs (AMD EPYC).", "r²SCAN single point with band energies, 2 runs (16 atoms, bands at 1 k-point): 6 s (4×4×4 k-mesh) and 8 s (5×5×5 k-mesh) on 4 vCPUs (AMD EPYC).", "r²SCAN single point with band energies (96 atoms, 49 k-points, bands at 15 k-points, cell with vacuum): 6.8 min on 16 vCPUs (AMD EPYC).", "HSE06 single point, 3 runs (cell with vacuum): from 9.0 min (32 atoms, 9 k-points) to 56 min (64 atoms, 6 k-points) on 16 vCPUs (AMD EPYC), summing to 75 min.", "HSE06 single point, 2 runs (64 atoms, 9 k-points, cell with vacuum): 50 to 51 min each on 32 vCPUs (AMD EPYC).", "Together these used 100 vCPU-hours.", "These runs were for 6 cuts of its faces together."]}}